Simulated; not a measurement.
{"formula": "ZnZrO3", "space_group": "R-3c", "property": "band gap under pressure", "method": {"name": "r²SCAN, from cells of slightly less and more volume with the shape and atoms relaxed, at 0 K", "program": "dft", "known_error": "In our tests of r²SCAN on nine mostly stiff crystals without moments, the gap's dE/d ln V was on average 1.0 eV from the measured one and its dE/dP 7 meV per GPa, though a soft crystal's error per GPa can be many times that."}, "notes": ["The remaining notes are on the crystal's structure and ground state.", "The gap in r²SCAN is typically 20 to 30% too narrow, by our tests."], "caution": "Some of these results are doubtful; see the notes after them.", "structure": {"cell": {"a": 5.346, "c": 14.573}, "sites": [["Zn", "6a", 0, 0, 0.25], ["Zr", "6b", 0, 0, 0], ["O", "18e", 0.3575, 0, 0.25]], "relaxed_in": "r²SCAN", "starting_structure": "a guess, made by putting other elements into a known structure and scaling its cell"}, "values": {"gap_slope_with_pressure_meV_per_GPa": 17.1, "gap_slope_with_log_volume_eV": -3.2, "least_direct_gap_slope_with_log_volume_eV": null, "hydrostatic_bulk_modulus_GPa": 187}, "ground_state": {"method": "r²SCAN", "program": "dft", "energy_above_hull_meV_per_atom": 98, "band_gap_eV": 4.22, "magnetic_order": "none"}, "notes_on_the_results": {"notes": ["With 2% less and more volume (steps of 0.02 in ln V), and the shape and atoms relaxed, the pressure changes by +3.89 and −3.60 GPa, which is a bulk modulus of 187 GPa. Each 1% of volume changes a by 0.21% and c by 0.58%.", "The r²SCAN gap changes by +61 meV when squeezed and by −67 meV when stretched, so dE/d ln V is −3.20 eV and dE/dP is 17.1 meV per GPa.", "The least direct gap changes by +59 meV when squeezed and by −67 meV when stretched. Those make no single slope. The squeezed side alone gives a dE/d ln V of −2.95 eV and the stretched side −3.35, and neither counts as a result."]}, "run_times": {"this_property": ["r²SCAN relaxation in a fixed cell, 5 runs (10 atoms, 7×7×7 k-mesh): from 5 s (1 step) to 7 s (3 steps) on 16 vCPUs (AMD EPYC), summing to 30 s.", "r²SCAN single point with band energies, 3 runs (10 atoms, 108 k-points, bands at 41 k-points): 5 to 7 s each on 4 vCPUs (AMD EPYC), summing to 18 s.", "Together these used 9.2 vCPU-minutes."]}}